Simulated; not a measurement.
{"series": "CHCHCO* → CHCHC* + O*, on the clean faces of conductors", "what_changes": "the face", "about": "These values are gathered from the members' own records, and the series may have further members that aren't given here. A pair of members is compared in the methods that have both. The methods disagree on it if two put it in opposite orders, each by more than any stated margin, and it's otherwise too close to tell if one is within that margin. Signs are counted likewise. A percentage is null where the mean size is within the margin. Agreement between methods doesn't show that they're right.", "quantities": [{"quantity": "the reaction's energy, in eV", "methods_and_checks": ["Plane-wave PAW DFT. rev-vdW-DF2 made the structures and vibrations, from starts that learned potentials proposed, and r²SCAN+rVV10, optB88-vdW and RPBE are single points on those structures. optB88-vdW is close kin to rev-vdW-DF2, so their agreement shows little, and RPBE has no dispersion, so it binds large fragments too weakly. A star marks what is adsorbed. Each fragment is alone in its cell on a clean face, where a film that grows is crowded and rough. Energies are electronic, with no zero-point energy unless they say so. Against 9 binding energies of H, O and small molecules on Ru, Rh and Ir, derived from measurements, the mean absolute error was 0.33 eV (29% of the mean size) in rev-vdW-DF2, 0.49 (43%) in r²SCAN+rVV10, 0.33 (29%) in optB88-vdW and 0.29 (25%) in RPBE. In rev-vdW-DF2, all of them were too strong. RPBE's error is mostly that of NH₃ and two alkanes, which it binds too weakly or not at all. In rev-vdW-DF2, 7 differences between them of over 0.2 eV (0.61 on average) were 25% off, and 100% had the right sign. So rev-vdW-DF2 missed our pass mark (0.2 eV and 25%, with differences under 50% off and 85% right in sign). Trends between faces are barely tested. No measured case had a halogen, a precursor or a large ligand, or was on Mo or a compound."], "members": [{"member": "Ir(100)", "rev-vdW-DF2": 0.12, "r²SCAN+rVV10": 0.05, "optB88-vdW": 0.09, "RPBE": 0.29}, {"member": "Rh(211)", "rev-vdW-DF2": -0.47, "r²SCAN+rVV10": -0.49, "optB88-vdW": -0.41, "RPBE": -0.44}], "agreement": {"margin": 0.05, "all methods but RPBE": {"on_each_member's_sign": {"agree": 1, "disagree": 0, "too_close_to_tell": 1}, "on_each_pair's_order": {"agree": 1, "disagree": 0}}, "all methods": {"on_each_member's_sign": {"agree": 1, "disagree": 0, "too_close_to_tell": 1}, "on_each_pair's_order": {"agree": 1, "disagree": 0}}, "r²SCAN+rVV10 against rev-vdW-DF2": {"on_each_member's_sign": {"agree": 1, "disagree": 0, "too_close_to_tell": 1}, "on_each_pair's_order": {"agree": 1, "disagree": 0}, "mean_difference": -0.045, "mean_absolute_difference_as_percent_of_the_mean_size": 15.3, "mean_absolute_difference_in_changes_between_members_as_percent_of_their_mean_size": 8.5}, "optB88-vdW against rev-vdW-DF2": {"on_each_member's_sign": {"agree": 2, "disagree": 0}, "on_each_pair's_order": {"agree": 1, "disagree": 0}, "mean_difference": 0.015, "mean_absolute_difference_as_percent_of_the_mean_size": 15.3, "mean_absolute_difference_in_changes_between_members_as_percent_of_their_mean_size": 15.3}, "RPBE against rev-vdW-DF2": {"on_each_member's_sign": {"agree": 2, "disagree": 0}, "on_each_pair's_order": {"agree": 1, "disagree": 0}, "mean_difference": 0.1, "mean_absolute_difference_as_percent_of_the_mean_size": 33.9, "mean_absolute_difference_in_changes_between_members_as_percent_of_their_mean_size": 23.7}}}, {"quantity": "the barrier, as the rise from the reactants to the highest of them, the top and the products, in eV", "methods_and_checks": ["Plane-wave PAW DFT. rev-vdW-DF2 made the structures and vibrations, from starts that learned potentials proposed, and r²SCAN+rVV10, optB88-vdW and RPBE are single points on those structures. optB88-vdW is close kin to rev-vdW-DF2, so their agreement shows little, and RPBE has no dispersion, so it binds large fragments too weakly. A star marks what is adsorbed. Each fragment is alone in its cell on a clean face, where a film that grows is crowded and rough. Energies are electronic, with no zero-point energy unless they say so. Against 15 barriers of small molecules on Ru, Rh, Ir and NiAl, derived from measurements (three are those of functionals that match molecular beams, one of them RPBE), the mean absolute error was 0.41 eV (46% of the mean size) in rev-vdW-DF2, 0.50 (55%) in r²SCAN+rVV10, 0.35 (39%) in optB88-vdW and 0.16 (18%) in RPBE. On average rev-vdW-DF2 put the 7 from the gas 0.56 eV (77%) too low, the 5 splittings on the surface 0.29 eV (31%) too low and the 3 recombinations 0.28 eV (22%) too high. In rev-vdW-DF2, 29 differences between them of over 0.2 eV (0.87 on average) were 58% off, and 86% had the right sign. So rev-vdW-DF2 missed our pass mark (0.2 eV and 25%, with differences under 50% off and 85% right in sign). RPBE met it. Trends between faces are barely tested. No measured case had a halogen, a precursor or a large ligand, or was on Mo or a silicide."], "members": [{"member": "Ir(100)", "rev-vdW-DF2": 0.88, "r²SCAN+rVV10": 0.92, "optB88-vdW": 0.87, "RPBE": 1.11}, {"member": "Rh(211)", "rev-vdW-DF2": 0.88, "r²SCAN+rVV10": 0.89, "optB88-vdW": 0.96, "RPBE": 1.1}], "agreement": {"margin": 0.05, "all methods but RPBE": {"on_each_member's_sign": {"agree": 2, "disagree": 0}, "on_each_pair's_order": {"agree": 0, "disagree": 0, "too_close_to_tell": 1}}, "all methods": {"on_each_member's_sign": {"agree": 2, "disagree": 0}, "on_each_pair's_order": {"agree": 0, "disagree": 0, "too_close_to_tell": 1}}, "r²SCAN+rVV10 against rev-vdW-DF2": {"on_each_member's_sign": {"agree": 2, "disagree": 0}, "on_each_pair's_order": {"agree": 0, "disagree": 0, "too_close_to_tell": 1}, "mean_difference": 0.025, "mean_absolute_difference_as_percent_of_the_mean_size": 2.8, "mean_absolute_difference_in_changes_between_members_as_percent_of_their_mean_size": null}, "optB88-vdW against rev-vdW-DF2": {"on_each_member's_sign": {"agree": 2, "disagree": 0}, "on_each_pair's_order": {"agree": 0, "disagree": 0, "too_close_to_tell": 1}, "mean_difference": 0.035, "mean_absolute_difference_as_percent_of_the_mean_size": 5.1, "mean_absolute_difference_in_changes_between_members_as_percent_of_their_mean_size": null}, "RPBE against rev-vdW-DF2": {"on_each_member's_sign": {"agree": 2, "disagree": 0}, "on_each_pair's_order": {"agree": 0, "disagree": 0, "too_close_to_tell": 1}, "mean_difference": 0.225, "mean_absolute_difference_as_percent_of_the_mean_size": 25.6, "mean_absolute_difference_in_changes_between_members_as_percent_of_their_mean_size": null}}}]}